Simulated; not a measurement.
{"formula": "LiBa2Cu3Sb4", "space_group": "P-4m2", "property": "orbital make-up of the electronic states", "method": {"name": "r²SCAN, with Löwdin's projections of the states", "program": "our DFT code", "known_error": "In our tests on 61 crystals, our DFT code and VASP agreed within 0.05 eV on a centre and 1 point on a share nine times in ten, but another choice of orbitals often changes a share by 10 to 60% of itself, and typically moves a centre by 0.1 eV, or by 0.3 for an early metal's d and 0.7 for a metal's p."}, "notes": ["Our DFT code projects the states on free atoms' orbitals, made orthogonal by Löwdin's method, and our own script averages over energy, so counts and shares are approximate.", "A shell's centre is the mean energy of the middle 80% of its filled states, over all its element's atoms, and its marks are the means around their 10% and 90% points. Its count includes its share of the bonds, so a formally empty shell has one too.", "Energies are from the Fermi level, and states are counted down to −12 eV, or −17 for Ba 5p, Sb 5s and Sb 5p. A shell may have gaps between its marks, so its centre is a mean and needn't be a level. Weight in a distant band can pull a mark far out, and the centre too.", "Densities of states are of both spins, and are converged to about 5%, except beside narrow peaks and in dips. Those at the Fermi level are averaged over about 0.1 eV, so beside a steep edge they take in its tail.", "The rest of the states lies in shells that aren't named, such as most elements' outer s, or in no orbital, as between the atoms. Most metals' empty p shells aren't projected on, so their neighbours' counts and shares take in part of that weight.", "The empty d shell of Ba is projected on for the shares, and not for the counts.", "The d shell of Ba is wide enough to take in part of the neighbours' states, so its weight at the Fermi level can be too high.", "These states are calculated without spin–orbit coupling, which would split Ba 5p and Sb 5p."], "values": {"filled_shells": {"Ba 5p": {"electrons_per_atom": 6.0, "centre_eV": -13.46, "lower_mark_eV": -13.6, "upper_mark_eV": -12.7}, "Cu 3d": {"electrons_per_atom": 9.8, "centre_eV": -2.84, "lower_mark_eV": -3.6, "upper_mark_eV": -1.8}, "Sb 5s": {"electrons_per_atom": 1.8, "centre_eV": -9.14, "lower_mark_eV": -10.9, "upper_mark_eV": -4.9}, "Sb 5p": {"electrons_per_atom": 4.2, "centre_eV": -2.48, "lower_mark_eV": -5.3, "upper_mark_eV": -0.6}}, "states_at_the_fermi_level_per_eV_per_atom": 0.35, "mean_states_per_eV_per_atom_in_ranges_from_the_fermi_level": {"−1.5 to 0 eV": 0.59, "−0.3 to 0 eV": 0.41, "0 to 0.3 eV": 0.28, "0 to 1.5 eV": 0.16}, "shares_at_the_fermi_level_percent": {"Sb 5p": 64, "Cu 3d": 16, "Ba 5d": 11, "Sb 5s": 3, "the rest": 6}, "states_at_the_fermi_level_per_eV_per_atom_of_its_element": {"Ba 5d": 0.19, "Cu 3d": 0.19, "Sb 5s": 0.03, "Sb 5p": 0.56}}, "structure": {"cell": {"a": 4.719, "c": 10.852}, "sites": [["Li", "1a", 0, 0, 0], ["Ba", "2g", 0, 0.5, 0.241], ["Cu", "1b", 0.5, 0.5, 0], ["Cu", "2g", 0, 0.5, 0.6247], ["Sb", "1c", 0.5, 0.5, 0.5], ["Sb", "1d", 0, 0, 0.5], ["Sb", "2g", 0, 0.5, 0.8688]], "relaxed_in": "r²SCAN", "starting_structure": "a calculated one from the Alexandria database"}, "ground_state": {"method": "r²SCAN", "program": "our DFT code", "energy_above_hull_meV_per_atom": 0, "magnetic_order": "none"}, "notes_on_the_results": {"notes": ["Within 1.5 eV of the Fermi level the density of states, per eV and atom and averaged over about 0.1 eV, is highest (0.86) at −1.30 eV. Within 1.5 eV of the Fermi level it is lowest (0.099) at +0.75 eV."]}, "run_times": {"this_property": ["Our DFT code, r²SCAN single point with density of states, 2 runs (10 atoms, 256 k-points, 1,176-point k-mesh for the density of states): 65 to 77 s each on 16 vCPUs (Intel Xeon).", "Of these, the runs added for the analysis of the shells (methods run: r²SCAN) used 17 vCPU-minutes.", "Of these, the runs added for the analysis of the Fermi level (methods run: r²SCAN) used 21 vCPU-minutes.", "A calculation may also rest on runs that weren't added for it."]}}